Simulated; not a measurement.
{"formula": "NaBiCd2Cl8", "space_group": "P2/m", "property": "orbital make-up of the electronic states", "method": {"name": "r²SCAN+rVV10, with Löwdin's projections of the states", "program": "our DFT code", "known_error": "In our tests on 61 crystals, our DFT code and VASP agreed within 0.05 eV on a centre and 1 point on a share nine times in ten, but another choice of orbitals often changes a share by 10 to 60% of itself, and typically moves a centre by 0.1 eV, or by 0.3 for an early metal's d and 0.7 for a metal's p."}, "notes": ["Our DFT code projects the states on free atoms' orbitals, made orthogonal by Löwdin's method, and our own script averages over energy, so counts and shares are approximate.", "A shell's centre is the mean energy of the middle 80% of its filled states, over all its element's atoms, and its marks are the means around their 10% and 90% points. Its count includes its share of the bonds, so a formally empty shell has one too.", "In our tests against measurement (in arXiv:1505.05245 and arXiv:2007.11150), r²SCAN put the d states of Zn and Cd 1.6 to 3.2 eV too high.", "Energies are from the valence-band top, and states are counted down to −17 eV. A shell may have gaps between its marks, so its centre is a mean and needn't be a level. Weight in a distant band can pull a mark far out, and the centre too.", "The shares of the highest filled and the lowest empty state are means over any states that are degenerate with them. Those within 0.3 eV can differ, since a flatter band nearby can outweigh that state.", "The rest of the states lies in shells that aren't named, such as most elements' outer s, or in no orbital, as between the atoms. Most metals' empty p shells aren't projected on, so their neighbours' counts and shares take in part of that weight.", "These states are calculated without spin–orbit coupling, which would split Bi 6p.", "The remaining notes are on the crystal's structure and ground state.", "Without spin–orbit coupling, the gap in r²SCAN+rVV10 of a compound of Pb, Bi or Po can be far wider than the real one, as it is in PbTe and Bi₂Te₃.", "With spin–orbit coupling a gap in r²SCAN+rVV10 is usually too narrow, so it needn't be nearer the real one than the gap without."], "values": {"filled_shells": {"Bi 6s": {"electrons_per_atom": 2.0, "centre_eV": -8.89, "lower_mark_eV": -12.8, "upper_mark_eV": -1.3}, "Bi 6p": {"electrons_per_atom": 1.8, "centre_eV": null, "lower_mark_eV": null, "upper_mark_eV": -2.2}, "Cd 4d": {"electrons_per_atom": 10.0, "centre_eV": -6.76, "lower_mark_eV": -7.0, "upper_mark_eV": -6.3}, "Cl 3p": {"electrons_per_atom": 5.6, "centre_eV": -1.62, "lower_mark_eV": -3.5, "upper_mark_eV": -0.5}}, "shares_within_0.3_eV_of_the_valence_band_top_percent": {"Cl 3p": 87, "Bi 6s": 10, "Cd 4d": 1, "the rest": 1}, "shares_within_0.3_eV_of_the_conduction_band_bottom_percent": {"Bi 6p": 50, "Cl 3p": 18, "the rest": 32}, "shares_of_the_highest_filled_state_percent": {"Cl 3p": 84, "Bi 6s": 13, "Cd 4d": 2, "the rest": 1}, "shares_of_the_lowest_empty_state_percent": {"Bi 6p": 48, "Cl 3p": 16, "the rest": 36}}, "structure": {"cell": {"a": 6.056, "b": 7.97, "c": 6.414, "beta": 90.01}, "sites": [["Na", "1a", 0, 0, 0], ["Bi", "1b", 0, 0.5, 0], ["Cd", "2l", 0.5, 0.2374, 0.5], ["Cl", "2m", 0.263, 0, 0.3451], ["Cl", "2n", 0.2647, 0.5, 0.3506], ["Cl", "4o", 0.2512, 0.2534, 0.8366]], "relaxed_in": "r²SCAN+rVV10", "starting_structure": "a calculated one from the Alexandria database"}, "ground_state": {"method": "r²SCAN+rVV10", "program": "our DFT code", "energy_above_hull_meV_per_atom": 22, "magnetic_order": "none"}, "notes_on_the_results": {"notes": ["Part of Bi 6p lies far down, among the s bands, which pull its lower mark down to −14.1 eV, and can pull its centre too, which comes out at −4.75 eV, so neither is given as a value."]}, "run_times": {"this_property": ["Our DFT code, r²SCAN+rVV10 single point with density of states (12 atoms, 4×4×4 k-mesh, 567-point k-mesh for the density of states): 23 s on 16 vCPUs (Intel Xeon)."]}}